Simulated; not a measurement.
{"formula": "Ca3HfSi2O9", "space_group": "P2_1/c", "property": "infrared spectrum", "method": {"name": "r²SCAN, from the harmonic vibrations at Γ and the Born charges", "program": "dft", "known_error": "In our tests of r²SCAN on 200 measured infrared and Raman lines of 41 crystals, half of the frequencies were within 1.6% and nine in ten within 7%, soft ones worst, but no intensity was compared with a measurement."}, "notes": ["By symmetry, the optical modes are 45Ag + 45Bg, seen in Raman spectra alone; and 44Au + 43Bu, seen in infrared spectra alone.", "Only a few kinds of bond are examined in naming a mode's motion, so it may also stretch others.", "The lines are at their harmonic, transverse frequencies. Stability away from Γ wasn't calculated. Intensities are areas, averaged over directions and for a mole of the formula as it's written. A relative one has the largest as 100, and is null where symmetry forbids the line. Brackets give the direction of the field that is absorbed. Only the main shares of the kinetic energy are given.", "The values leave out spin–orbit coupling.", "The remaining notes are on the crystal's structure and ground state.", "The gap in r²SCAN is typically 20 to 30% too narrow, by our tests."], "caution": "Some of these results are doubtful; see the notes after them.", "values": {"infrared_active_lines": 87, "strongest_line_cm-1": 921, "its_intensity_km_per_mol": 679, "total_intensity_km_per_mol": 11067, "highest_polar_longitudinal_frequency_cm-1": 1092, "lines": [{"frequency_cm-1": 78, "symmetry": "Au (∥ b)", "relative_intensity": 0, "raman_active": false, "kinetic_energy": "Hf 56%, Ca 24%, O 19%"}, {"frequency_cm-1": 86, "symmetry": "Ag", "relative_intensity": null, "raman_active": true, "kinetic_energy": "Hf 62%, O 22%"}, {"frequency_cm-1": 88, "symmetry": "Au (∥ b)", "relative_intensity": 0, "raman_active": false, "kinetic_energy": "Hf 55%, O 30%"}, {"frequency_cm-1": 91, "symmetry": "Bu (⊥ b)", "relative_intensity": 8, "raman_active": false, "kinetic_energy": "Hf 53%, O 22%, Ca 20%"}, {"frequency_cm-1": 92, "symmetry": "Ag", "relative_intensity": null, "raman_active": true, "kinetic_energy": "O 44%, Ca 26%, Si 16%"}, {"frequency_cm-1": 93, "symmetry": "Bg", "relative_intensity": null, "raman_active": true, "kinetic_energy": "Hf 43%, O 37%"}, {"frequency_cm-1": 97, "symmetry": "Bg", "relative_intensity": null, "raman_active": true, "kinetic_energy": "Hf 45%, O 29%, Ca 20%"}, {"frequency_cm-1": 97, "symmetry": "Bu (⊥ b)", "relative_intensity": 7, "raman_active": false, "kinetic_energy": "O 44%, Ca 30%, Hf 19%"}, {"frequency_cm-1": 99, "symmetry": "Au (∥ b)", "relative_intensity": 4, "raman_active": false, "kinetic_energy": "O 45%, Ca 24%, Hf 23%"}, {"frequency_cm-1": 106, "symmetry": "Ag", "relative_intensity": null, "raman_active": true, "kinetic_energy": "O 36%, Ca 34%, Si 16%"}, {"frequency_cm-1": 116, "symmetry": "Au (∥ b)", "relative_intensity": 2, "raman_active": false, "kinetic_energy": "O 48%, Ca 27%, Hf 18%"}, {"frequency_cm-1": 116, "symmetry": "Bg", "relative_intensity": null, "raman_active": true, "kinetic_energy": "O 40%, Ca 29%, Hf 25%"}, {"frequency_cm-1": 122, "symmetry": "Bu (⊥ b)", "relative_intensity": 0, "raman_active": false, "kinetic_energy": "O 39%, Hf 28%, Ca 26%"}, {"frequency_cm-1": 123, "symmetry": "Ag", "relative_intensity": null, "raman_active": true, "kinetic_energy": "Ca 58%, O 26%"}, {"frequency_cm-1": 124, "symmetry": "Ag", "relative_intensity": null, "raman_active": true, "kinetic_energy": "Ca 35%, Hf 30%, O 27%"}, {"frequency_cm-1": 127, "symmetry": "Bu (⊥ b)", "relative_intensity": 0, "raman_active": false, "kinetic_energy": "Ca 49%, O 39%"}, {"frequency_cm-1": 132, "symmetry": "Bg", "relative_intensity": null, "raman_active": true, "kinetic_energy": "O 41%, Hf 24%, Ca 24%"}, {"frequency_cm-1": 133, "symmetry": "Au (∥ b)", "relative_intensity": 0, "raman_active": false, "kinetic_energy": "Ca 59%, O 23%"}, {"frequency_cm-1": 134, "symmetry": "Bg", "relative_intensity": null, "raman_active": true, "kinetic_energy": "Ca 49%, O 36%"}, {"frequency_cm-1": 134, "symmetry": "Ag", "relative_intensity": null, "raman_active": true, "kinetic_energy": "O 43%, Ca 28%, Hf 26%"}, {"frequency_cm-1": 137, "symmetry": "Bu (⊥ b)", "relative_intensity": 2, "raman_active": false, "kinetic_energy": "O 44%, Ca 34%"}, {"frequency_cm-1": 141, "symmetry": "Bg", "relative_intensity": null, "raman_active": true, "kinetic_energy": "Ca 49%, O 34%"}, {"frequency_cm-1": 142, "symmetry": "Bu (⊥ b)", "relative_intensity": 2, "raman_active": false, "kinetic_energy": "O 57%, Hf 17%"}, {"frequency_cm-1": 146, "symmetry": "Au (∥ b)", "relative_intensity": 0, "raman_active": false, "kinetic_energy": "Ca 55%, O 24%, Hf 16%"}, {"frequency_cm-1": 148, "symmetry": "Ag", "relative_intensity": null, "raman_active": true, "kinetic_energy": "Ca 36%, O 35%, Hf 20%"}, {"frequency_cm-1": 150, "symmetry": "Au (∥ b)", "relative_intensity": 6, "raman_active": false, "kinetic_energy": "O 47%, Ca 34%"}, {"frequency_cm-1": 153, "symmetry": "Bg", "relative_intensity": null, "raman_active": true, "kinetic_energy": "Ca 50%, O 25%, Hf 23%"}, {"frequency_cm-1": 154, "symmetry": "Ag", "relative_intensity": null, "raman_active": true, "kinetic_energy": "O 56%, Ca 28%, Si 15%"}, {"frequency_cm-1": 161, "symmetry": "Ag", "relative_intensity": null, "raman_active": true, "kinetic_energy": "Ca 45%, Hf 29%, O 22%"}, {"frequency_cm-1": 161, "symmetry": "Bu (⊥ b)", "relative_intensity": 5, "raman_active": false, "kinetic_energy": "Ca 65%, O 26%"}, {"frequency_cm-1": 163, "symmetry": "Au (∥ b)", "relative_intensity": 12, "raman_active": false, "kinetic_energy": "Ca 52%, O 37%"}, {"frequency_cm-1": 164, "symmetry": "Bg", "relative_intensity": null, "raman_active": true, "kinetic_energy": "O 39%, Ca 33%, Hf 17%"}, {"frequency_cm-1": 166, "symmetry": "Bu (⊥ b)", "relative_intensity": 1, "raman_active": false, "kinetic_energy": "Ca 47%, O 35%"}, {"frequency_cm-1": 169, "symmetry": "Ag", "relative_intensity": null, "raman_active": true, "kinetic_energy": "Ca 62%, O 27%"}, {"frequency_cm-1": 172, "symmetry": "Bg", "relative_intensity": null, "raman_active": true, "kinetic_energy": "Ca 80%"}, {"frequency_cm-1": 178, "symmetry": "Bg", "relative_intensity": null, "raman_active": true, "kinetic_energy": "Hf 33%, Ca 32%, O 31%"}, {"frequency_cm-1": 180, "symmetry": "Au (∥ b)", "relative_intensity": 2, "raman_active": false, "kinetic_energy": "O 49%, Ca 39%"}, {"frequency_cm-1": 180, "symmetry": "Bu (⊥ b)", "relative_intensity": 10, "raman_active": false, "kinetic_energy": "O 52%, Ca 34%"}, {"frequency_cm-1": 180, "symmetry": "Ag", "relative_intensity": null, "raman_active": true, "kinetic_energy": "O 38%, Ca 35%, Hf 20%"}, {"frequency_cm-1": 182, "symmetry": "Au (∥ b)", "relative_intensity": 9, "raman_active": false, "kinetic_energy": "O 64%, Si 19%"}, {"frequency_cm-1": 195, "symmetry": "Au (∥ b)", "relative_intensity": 18, "raman_active": false, "kinetic_energy": "Ca 80%, O 15%"}, {"frequency_cm-1": 195, "symmetry": "Bu (⊥ b)", "relative_intensity": 4, "raman_active": false, "kinetic_energy": "Ca 67%, O 27%"}, {"frequency_cm-1": 197, "symmetry": "Ag", "relative_intensity": null, "raman_active": true, "kinetic_energy": "Ca 62%, O 30%"}, {"frequency_cm-1": 198, "symmetry": "Bg", "relative_intensity": null, "raman_active": true, "kinetic_energy": "O 56%, Ca 33%"}, {"frequency_cm-1": 200, "symmetry": "Au (∥ b)", "relative_intensity": 3, "raman_active": false, "kinetic_energy": "Ca 64%, O 28%"}, {"frequency_cm-1": 204, "symmetry": "Bu (⊥ b)", "relative_intensity": 4, "raman_active": false, "kinetic_energy": "Ca 58%, O 25%"}, {"frequency_cm-1": 208, "symmetry": "Bg", "relative_intensity": null, "raman_active": true, "kinetic_energy": "O 52%, Ca 33%"}, {"frequency_cm-1": 208, "symmetry": "Ag", "relative_intensity": null, "raman_active": true, "kinetic_energy": "O 55%, Ca 36%"}, {"frequency_cm-1": 217, "symmetry": "Bg", "relative_intensity": null, "raman_active": true, "kinetic_energy": "Ca 54%, O 35%"}, {"frequency_cm-1": 225, "symmetry": "Au (∥ b)", "relative_intensity": 20, "raman_active": false, "kinetic_energy": "O 53%, Ca 28%"}, {"frequency_cm-1": 226, "symmetry": "Bu (⊥ b)", "relative_intensity": 21, "raman_active": false, "kinetic_energy": "Ca 55%, O 32%"}, {"frequency_cm-1": 227, "symmetry": "Ag", "relative_intensity": null, "raman_active": true, "kinetic_energy": "Ca 62%, O 25%"}, {"frequency_cm-1": 231, "symmetry": "Bg", "relative_intensity": null, "raman_active": true, "kinetic_energy": "Ca 58%, O 25%"}, {"frequency_cm-1": 231, "symmetry": "Au (∥ b)", "relative_intensity": 14, "raman_active": false, "kinetic_energy": "Ca 45%, O 43%"}, {"frequency_cm-1": 235, "symmetry": "Au (∥ b)", "relative_intensity": 9, "raman_active": false, "kinetic_energy": "Ca 51%, O 37%"}, {"frequency_cm-1": 237, "symmetry": "Bu (⊥ b)", "relative_intensity": 49, "raman_active": false, "kinetic_energy": "Ca 48%, O 45%"}, {"frequency_cm-1": 241, "symmetry": "Ag", "relative_intensity": null, "raman_active": true, "kinetic_energy": "O 49%, Ca 30%, Hf 16%"}, {"frequency_cm-1": 242, "symmetry": "Bg", "relative_intensity": null, "raman_active": true, "kinetic_energy": "Ca 55%, O 35%"}, {"frequency_cm-1": 244, "symmetry": "Bg", "relative_intensity": null, "raman_active": true, "kinetic_energy": "Ca 39%, O 36%"}, {"frequency_cm-1": 246, "symmetry": "Au (∥ b)", "relative_intensity": 6, "raman_active": false, "kinetic_energy": "Ca 61%, O 30%"}, {"frequency_cm-1": 252, "symmetry": "Bu (⊥ b)", "relative_intensity": 53, "raman_active": false, "kinetic_energy": "Ca 49%, O 40%"}, {"frequency_cm-1": 254, "symmetry": "Bg", "relative_intensity": null, "raman_active": true, "kinetic_energy": "Ca 47%, O 44%"}, {"frequency_cm-1": 255, "symmetry": "Ag", "relative_intensity": null, "raman_active": true, "kinetic_energy": "O 64%, Ca 28%"}, {"frequency_cm-1": 258, "symmetry": "Au (∥ b)", "relative_intensity": 5, "raman_active": false, "kinetic_energy": "O 67%, Ca 25%"}, {"frequency_cm-1": 259, "symmetry": "Bu (⊥ b)", "relative_intensity": 17, "raman_active": false, "kinetic_energy": "Ca 41%, O 38%"}, {"frequency_cm-1": 262, "symmetry": "Ag", "relative_intensity": null, "raman_active": true, "kinetic_energy": "Ca 46%, O 41%"}, {"frequency_cm-1": 268, "symmetry": "Bu (⊥ b)", "relative_intensity": 8, "raman_active": false, "kinetic_energy": "O 49%, Ca 42%"}, {"frequency_cm-1": 268, "symmetry": "Ag", "relative_intensity": null, "raman_active": true, "kinetic_energy": "Ca 53%, O 34%"}, {"frequency_cm-1": 273, "symmetry": "Bg", "relative_intensity": null, "raman_active": true, "kinetic_energy": "Ca 45%, O 42%"}, {"frequency_cm-1": 274, "symmetry": "Au (∥ b)", "relative_intensity": 3, "raman_active": false, "kinetic_energy": "O 51%, Ca 46%"}, {"frequency_cm-1": 277, "symmetry": "Bu (⊥ b)", "relative_intensity": 39, "raman_active": false, "kinetic_energy": "O 69%, Ca 27%"}, {"frequency_cm-1": 283, "symmetry": "Ag", "relative_intensity": null, "raman_active": true, "kinetic_energy": "O 53%, Ca 43%"}, {"frequency_cm-1": 288, "symmetry": "Ag", "relative_intensity": null, "raman_active": true, "kinetic_energy": "O 57%, Ca 32%"}, {"frequency_cm-1": 288, "symmetry": "Au (∥ b)", "relative_intensity": 2, "raman_active": false, "kinetic_energy": "O 63%, Ca 32%"}, {"frequency_cm-1": 288, "symmetry": "Bu (⊥ b)", "relative_intensity": 59, "raman_active": false, "kinetic_energy": "Ca 67%, O 28%"}, {"frequency_cm-1": 295, "symmetry": "Au (∥ b)", "relative_intensity": 12, "raman_active": false, "kinetic_energy": "O 73%"}, {"frequency_cm-1": 296, "symmetry": "Bg", "relative_intensity": null, "raman_active": true, "kinetic_energy": "O 62%, Ca 20%"}, {"frequency_cm-1": 297, "symmetry": "Ag", "relative_intensity": null, "raman_active": true, "kinetic_energy": "O 91%"}, {"frequency_cm-1": 298, "symmetry": "Bg", "relative_intensity": null, "raman_active": true, "kinetic_energy": "O 80%"}, {"frequency_cm-1": 300, "symmetry": "Bu (⊥ b)", "relative_intensity": 9, "raman_active": false, "kinetic_energy": "O 70%, Ca 17%"}, {"frequency_cm-1": 306, "symmetry": "Bg", "relative_intensity": null, "raman_active": true, "kinetic_energy": "O 60%, Ca 35%"}, {"frequency_cm-1": 315, "symmetry": "Bg", "relative_intensity": null, "raman_active": true, "kinetic_energy": "O 71%, Ca 18%"}, {"frequency_cm-1": 318, "symmetry": "Au (∥ b)", "relative_intensity": 1, "raman_active": false, "kinetic_energy": "O 71%, Ca 16%"}, {"frequency_cm-1": 319, "symmetry": "Ag", "relative_intensity": null, "raman_active": true, "kinetic_energy": "Ca 55%, O 35%"}, {"frequency_cm-1": 321, "symmetry": "Bu (⊥ b)", "relative_intensity": 8, "raman_active": false, "kinetic_energy": "O 86%"}, {"frequency_cm-1": 321, "symmetry": "Ag", "relative_intensity": null, "raman_active": true, "kinetic_energy": "O 87%"}, {"frequency_cm-1": 332, "symmetry": "Bu (⊥ b)", "relative_intensity": 0, "raman_active": false, "kinetic_energy": "O 85%"}, {"frequency_cm-1": 343, "symmetry": "Bu (⊥ b)", "relative_intensity": 0, "raman_active": false, "kinetic_energy": "O 90%", "motion": "bends Si₂O₇ groups"}, {"frequency_cm-1": 343, "symmetry": "Au (∥ b)", "relative_intensity": 45, "raman_active": false, "kinetic_energy": "O 76%, Ca 21%"}, {"frequency_cm-1": 345, "symmetry": "Bg", "relative_intensity": null, "raman_active": true, "kinetic_energy": "O 81%"}, {"frequency_cm-1": 349, "symmetry": "Ag", "relative_intensity": null, "raman_active": true, "kinetic_energy": "O 87%"}, {"frequency_cm-1": 349, "symmetry": "Bg", "relative_intensity": null, "raman_active": true, "kinetic_energy": "O 79%, Ca 15%", "motion": "bends Si₂O₇ groups"}, {"frequency_cm-1": 351, "symmetry": "Au (∥ b)", "relative_intensity": 0, "raman_active": false, "kinetic_energy": "O 81%"}, {"frequency_cm-1": 356, "symmetry": "Ag", "relative_intensity": null, "raman_active": true, "kinetic_energy": "O 80%", "motion": "bends Si₂O₇ groups"}, {"frequency_cm-1": 360, "symmetry": "Bu (⊥ b)", "relative_intensity": 10, "raman_active": false, "kinetic_energy": "O 73%, Ca 18%", "motion": "bends Si₂O₇ groups"}, {"frequency_cm-1": 362, "symmetry": "Bg", "relative_intensity": null, "raman_active": true, "kinetic_energy": "O 82%", "motion": "bends Si₂O₇ groups"}, {"frequency_cm-1": 362, "symmetry": "Au (∥ b)", "relative_intensity": 4, "raman_active": false, "kinetic_energy": "O 76%, Ca 15%", "motion": "bends Si₂O₇ groups"}, {"frequency_cm-1": 375, "symmetry": "Bg", "relative_intensity": null, "raman_active": true, "kinetic_energy": "O 78%"}, {"frequency_cm-1": 376, "symmetry": "Au (∥ b)", "relative_intensity": 6, "raman_active": false, "kinetic_energy": "O 83%", "motion": "bends Si₂O₇ groups"}, {"frequency_cm-1": 381, "symmetry": "Bu (⊥ b)", "relative_intensity": 46, "raman_active": false, "kinetic_energy": "O 90%", "motion": "bends Si₂O₇ groups"}, {"frequency_cm-1": 382, "symmetry": "Ag", "relative_intensity": null, "raman_active": true, "kinetic_energy": "O 93%"}, {"frequency_cm-1": 386, "symmetry": "Bu (⊥ b)", "relative_intensity": 39, "raman_active": false, "kinetic_energy": "O 91%"}, {"frequency_cm-1": 398, "symmetry": "Ag", "relative_intensity": null, "raman_active": true, "kinetic_energy": "O 83%", "motion": "bends Si₂O₇ groups"}, {"frequency_cm-1": 405, "symmetry": "Au (∥ b)", "relative_intensity": 11, "raman_active": false, "kinetic_energy": "O 89%", "motion": "bends Si₂O₇ groups"}, {"frequency_cm-1": 405, "symmetry": "Bg", "relative_intensity": null, "raman_active": true, "kinetic_energy": "O 86%", "motion": "bends Si₂O₇ groups"}, {"frequency_cm-1": 406, "symmetry": "Bu (⊥ b)", "relative_intensity": 11, "raman_active": false, "kinetic_energy": "O 90%"}, {"frequency_cm-1": 410, "symmetry": "Ag", "relative_intensity": null, "raman_active": true, "kinetic_energy": "O 96%", "motion": "bends Si₂O₇ groups"}, {"frequency_cm-1": 414, "symmetry": "Au (∥ b)", "relative_intensity": 16, "raman_active": false, "kinetic_energy": "O 92%", "motion": "bends Si₂O₇ groups"}, {"frequency_cm-1": 415, "symmetry": "Bg", "relative_intensity": null, "raman_active": true, "kinetic_energy": "O 92%", "motion": "bends Si₂O₇ groups"}, {"frequency_cm-1": 428, "symmetry": "Au (∥ b)", "relative_intensity": 10, "raman_active": false, "kinetic_energy": "O 84%"}, {"frequency_cm-1": 438, "symmetry": "Ag", "relative_intensity": null, "raman_active": true, "kinetic_energy": "O 82%", "motion": "bends Si₂O₇ groups"}, {"frequency_cm-1": 438, "symmetry": "Bg", "relative_intensity": null, "raman_active": true, "kinetic_energy": "O 97%", "motion": "stretches Hf–O"}, {"frequency_cm-1": 439, "symmetry": "Bu (⊥ b)", "relative_intensity": 36, "raman_active": false, "kinetic_energy": "O 83%", "motion": "bends Si₂O₇ groups"}, {"frequency_cm-1": 446, "symmetry": "Ag", "relative_intensity": null, "raman_active": true, "kinetic_energy": "O 95%", "motion": "stretches Hf–O"}, {"frequency_cm-1": 452, "symmetry": "Au (∥ b)", "relative_intensity": 4, "raman_active": false, "kinetic_energy": "O 71%, Si 26%", "motion": "bends Si₂O₇ groups"}, {"frequency_cm-1": 453, "symmetry": "Bu (⊥ b)", "relative_intensity": 80, "raman_active": false, "kinetic_energy": "O 75%, Si 21%", "motion": "bends Si₂O₇ groups"}, {"frequency_cm-1": 454, "symmetry": "Bg", "relative_intensity": null, "raman_active": true, "kinetic_energy": "O 87%", "motion": "bends Si₂O₇ groups"}, {"frequency_cm-1": 461, "symmetry": "Bg", "relative_intensity": null, "raman_active": true, "kinetic_energy": "O 72%, Si 27%", "motion": "bends Si₂O₇ groups"}, {"frequency_cm-1": 471, "symmetry": "Ag", "relative_intensity": null, "raman_active": true, "kinetic_energy": "O 78%, Si 19%", "motion": "bends Si₂O₇ groups"}, {"frequency_cm-1": 474, "symmetry": "Bu (⊥ b)", "relative_intensity": 14, "raman_active": false, "kinetic_energy": "O 88%", "motion": "stretches Hf–O"}, {"frequency_cm-1": 478, "symmetry": "Au (∥ b)", "relative_intensity": 4, "raman_active": false, "kinetic_energy": "O 82%"}, {"frequency_cm-1": 483, "symmetry": "Bu (⊥ b)", "relative_intensity": 42, "raman_active": false, "kinetic_energy": "O 71%, Si 27%", "motion": "bends Si₂O₇ groups"}, {"frequency_cm-1": 490, "symmetry": "Ag", "relative_intensity": null, "raman_active": true, "kinetic_energy": "O 72%, Si 26%", "motion": "bends Si₂O₇ groups"}, {"frequency_cm-1": 493, "symmetry": "Bg", "relative_intensity": null, "raman_active": true, "kinetic_energy": "O 73%, Si 23%", "motion": "bends Si₂O₇ groups"}, {"frequency_cm-1": 495, "symmetry": "Au (∥ b)", "relative_intensity": 22, "raman_active": false, "kinetic_energy": "O 89%", "motion": "stretches Hf–O"}, {"frequency_cm-1": 500, "symmetry": "Au (∥ b)", "relative_intensity": 13, "raman_active": false, "kinetic_energy": "O 87%", "motion": "bends Si₂O₇ groups"}, {"frequency_cm-1": 503, "symmetry": "Bu (⊥ b)", "relative_intensity": 11, "raman_active": false, "kinetic_energy": "O 79%, Si 17%", "motion": "stretches Hf–O"}, {"frequency_cm-1": 516, "symmetry": "Au (∥ b)", "relative_intensity": 0, "raman_active": false, "kinetic_energy": "O 70%, Si 27%", "motion": "bends Si₂O₇ groups"}, {"frequency_cm-1": 517, "symmetry": "Bu (⊥ b)", "relative_intensity": 13, "raman_active": false, "kinetic_energy": "O 76%, Si 22%", "motion": "bends Si₂O₇ groups"}, {"frequency_cm-1": 518, "symmetry": "Bg", "relative_intensity": null, "raman_active": true, "kinetic_energy": "O 69%, Si 29%", "motion": "bends Si₂O₇ groups"}, {"frequency_cm-1": 520, "symmetry": "Ag", "relative_intensity": null, "raman_active": true, "kinetic_energy": "O 71%, Si 26%", "motion": "bends Si₂O₇ groups"}, {"frequency_cm-1": 535, "symmetry": "Au (∥ b)", "relative_intensity": 7, "raman_active": false, "kinetic_energy": "O 78%, Si 21%", "motion": "bends Si₂O₇ groups"}, {"frequency_cm-1": 539, "symmetry": "Ag", "relative_intensity": null, "raman_active": true, "kinetic_energy": "O 79%, Si 19%", "motion": "bends Si₂O₇ groups"}, {"frequency_cm-1": 540, "symmetry": "Bu (⊥ b)", "relative_intensity": 42, "raman_active": false, "kinetic_energy": "O 81%", "motion": "bends Si₂O₇ groups"}, {"frequency_cm-1": 553, "symmetry": "Bg", "relative_intensity": null, "raman_active": true, "kinetic_energy": "O 90%", "motion": "stretches Hf–O"}, {"frequency_cm-1": 556, "symmetry": "Ag", "relative_intensity": null, "raman_active": true, "kinetic_energy": "O 82%, Si 15%", "motion": "stretches Hf–O"}, {"frequency_cm-1": 565, "symmetry": "Bg", "relative_intensity": null, "raman_active": true, "kinetic_energy": "O 81%, Si 16%", "motion": "bends Si₂O₇ groups"}, {"frequency_cm-1": 568, "symmetry": "Au (∥ b)", "relative_intensity": 1, "raman_active": false, "kinetic_energy": "O 74%, Si 22%", "motion": "bends Si₂O₇ groups"}, {"frequency_cm-1": 569, "symmetry": "Ag", "relative_intensity": null, "raman_active": true, "kinetic_energy": "O 83%"}, {"frequency_cm-1": 570, "symmetry": "Bu (⊥ b)", "relative_intensity": 4, "raman_active": false, "kinetic_energy": "O 80%, Si 17%", "motion": "bends Si₂O₇ groups"}, {"frequency_cm-1": 575, "symmetry": "Bg", "relative_intensity": null, "raman_active": true, "kinetic_energy": "O 84%"}, {"frequency_cm-1": 622, "symmetry": "Bg", "relative_intensity": null, "raman_active": true, "kinetic_energy": "O 88%", "motion": "stretches Hf–O"}, {"frequency_cm-1": 622, "symmetry": "Ag", "relative_intensity": null, "raman_active": true, "kinetic_energy": "O 93%", "motion": "stretches Hf–O"}, {"frequency_cm-1": 627, "symmetry": "Bu (⊥ b)", "relative_intensity": 19, "raman_active": false, "kinetic_energy": "O 91%", "motion": "stretches Hf–O"}, {"frequency_cm-1": 629, "symmetry": "Au (∥ b)", "relative_intensity": 7, "raman_active": false, "kinetic_energy": "O 92%", "motion": "stretches Hf–O"}, {"frequency_cm-1": 660, "symmetry": "Au (∥ b)", "relative_intensity": 0, "raman_active": false, "kinetic_energy": "Si 58%, O 41%", "motion": "stretches Si–O symmetrically"}, {"frequency_cm-1": 666, "symmetry": "Bu (⊥ b)", "relative_intensity": 3, "raman_active": false, "kinetic_energy": "Si 54%, O 46%", "motion": "stretches Si–O symmetrically"}, {"frequency_cm-1": 667, "symmetry": "Ag", "relative_intensity": null, "raman_active": true, "kinetic_energy": "Si 53%, O 46%", "motion": "stretches Si–O symmetrically"}, {"frequency_cm-1": 669, "symmetry": "Bg", "relative_intensity": null, "raman_active": true, "kinetic_energy": "O 51%, Si 48%", "motion": "stretches Si–O symmetrically"}, {"frequency_cm-1": 857, "symmetry": "Bg", "relative_intensity": null, "raman_active": true, "kinetic_energy": "O 86%", "motion": "stretches Si–O"}, {"frequency_cm-1": 859, "symmetry": "Au (∥ b)", "relative_intensity": 3, "raman_active": false, "kinetic_energy": "O 87%", "motion": "stretches Si–O"}, {"frequency_cm-1": 861, "symmetry": "Bu (⊥ b)", "relative_intensity": 99, "raman_active": false, "kinetic_energy": "O 86%", "motion": "stretches Si–O"}, {"frequency_cm-1": 863, "symmetry": "Ag", "relative_intensity": null, "raman_active": true, "kinetic_energy": "O 86%", "motion": "stretches Si–O"}, {"frequency_cm-1": 921, "symmetry": "Au (∥ b)", "relative_intensity": 100, "raman_active": false, "kinetic_energy": "O 70%, Si 30%", "motion": "stretches Si–O"}, {"frequency_cm-1": 923, "symmetry": "Bu (⊥ b)", "relative_intensity": 30, "raman_active": false, "kinetic_energy": "O 75%, Si 24%", "motion": "stretches Si–O"}, {"frequency_cm-1": 924, "symmetry": "Ag", "relative_intensity": null, "raman_active": true, "kinetic_energy": "O 68%, Si 32%", "motion": "stretches Si–O"}, {"frequency_cm-1": 926, "symmetry": "Bg", "relative_intensity": null, "raman_active": true, "kinetic_energy": "O 79%, Si 20%", "motion": "stretches Si–O symmetrically"}, {"frequency_cm-1": 950, "symmetry": "Au (∥ b)", "relative_intensity": 38, "raman_active": false, "kinetic_energy": "O 64%, Si 36%", "motion": "stretches Si–O antisymmetrically"}, {"frequency_cm-1": 950, "symmetry": "Ag", "relative_intensity": null, "raman_active": true, "kinetic_energy": "O 63%, Si 37%", "motion": "stretches Si–O antisymmetrically"}, {"frequency_cm-1": 954, "symmetry": "Bu (⊥ b)", "relative_intensity": 62, "raman_active": false, "kinetic_energy": "O 57%, Si 43%", "motion": "stretches Si–O antisymmetrically"}, {"frequency_cm-1": 961, "symmetry": "Bg", "relative_intensity": null, "raman_active": true, "kinetic_energy": "O 59%, Si 40%", "motion": "stretches Si–O antisymmetrically"}, {"frequency_cm-1": 963, "symmetry": "Ag", "relative_intensity": null, "raman_active": true, "kinetic_energy": "O 64%, Si 36%", "motion": "stretches Si–O"}, {"frequency_cm-1": 971, "symmetry": "Bu (⊥ b)", "relative_intensity": 47, "raman_active": false, "kinetic_energy": "O 65%, Si 35%", "motion": "stretches Si–O antisymmetrically"}, {"frequency_cm-1": 979, "symmetry": "Au (∥ b)", "relative_intensity": 70, "raman_active": false, "kinetic_energy": "O 64%, Si 36%", "motion": "stretches Si–O antisymmetrically"}, {"frequency_cm-1": 982, "symmetry": "Ag", "relative_intensity": null, "raman_active": true, "kinetic_energy": "O 65%, Si 35%", "motion": "stretches Si–O antisymmetrically"}, {"frequency_cm-1": 985, "symmetry": "Bg", "relative_intensity": null, "raman_active": true, "kinetic_energy": "O 63%, Si 36%", "motion": "stretches Si–O antisymmetrically"}, {"frequency_cm-1": 985, "symmetry": "Bu (⊥ b)", "relative_intensity": 75, "raman_active": false, "kinetic_energy": "O 62%, Si 38%", "motion": "stretches Si–O antisymmetrically"}, {"frequency_cm-1": 988, "symmetry": "Au (∥ b)", "relative_intensity": 27, "raman_active": false, "kinetic_energy": "O 64%, Si 36%", "motion": "stretches Si–O antisymmetrically"}, {"frequency_cm-1": 1019, "symmetry": "Ag", "relative_intensity": null, "raman_active": true, "kinetic_energy": "O 58%, Si 42%", "motion": "stretches Si–O antisymmetrically"}, {"frequency_cm-1": 1030, "symmetry": "Bg", "relative_intensity": null, "raman_active": true, "kinetic_energy": "O 78%, Si 22%", "motion": "stretches Si–O antisymmetrically"}, {"frequency_cm-1": 1032, "symmetry": "Au (∥ b)", "relative_intensity": 0, "raman_active": false, "kinetic_energy": "O 81%, Si 19%", "motion": "stretches Si–O antisymmetrically"}, {"frequency_cm-1": 1035, "symmetry": "Bu (⊥ b)", "relative_intensity": 41, "raman_active": false, "kinetic_energy": "O 81%, Si 19%", "motion": "stretches Si–O antisymmetrically"}, {"frequency_cm-1": 1035, "symmetry": "Ag", "relative_intensity": null, "raman_active": true, "kinetic_energy": "O 81%, Si 19%", "motion": "stretches Si–O antisymmetrically"}, {"frequency_cm-1": 1040, "symmetry": "Au (∥ b)", "relative_intensity": 3, "raman_active": false, "kinetic_energy": "O 59%, Si 41%", "motion": "stretches Si–O antisymmetrically"}, {"frequency_cm-1": 1040, "symmetry": "Bg", "relative_intensity": null, "raman_active": true, "kinetic_energy": "O 59%, Si 41%", "motion": "stretches Si–O antisymmetrically"}, {"frequency_cm-1": 1045, "symmetry": "Bg", "relative_intensity": null, "raman_active": true, "kinetic_energy": "O 61%, Si 39%", "motion": "stretches Si–O antisymmetrically"}, {"frequency_cm-1": 1051, "symmetry": "Bu (⊥ b)", "relative_intensity": 74, "raman_active": false, "kinetic_energy": "O 60%, Si 40%", "motion": "stretches Si–O antisymmetrically"}]}, "structure": {"cell": {"a": 7.362, "b": 10.143, "c": 10.417, "beta": 91.27}, "sites": [["Ca", "4e", 0.1184, 0.1695, 0.0868], ["Ca", "4e", 0.3641, 0.0789, 0.3885], ["Ca", "4e", 0.3728, 0.6954, 0.4007], ["Hf", "4e", 0.1216, 0.562, 0.1156], ["Si", "4e", 0.1681, 0.6233, 0.6828], ["Si", "4e", 0.4011, 0.1366, 0.8077], ["O", "4e", 0.0853, 0.0035, 0.2549], ["O", "4e", 0.0929, 0.112, 0.5113], ["O", "4e", 0.1054, 0.7346, 0.2393], ["O", "4e", 0.1441, 0.6131, 0.5302], ["O", "4e", 0.3034, 0.0016, 0.7619], ["O", "4e", 0.3402, 0.6088, 0.0161], ["O", "4e", 0.3558, 0.2328, 0.2235], ["O", "4e", 0.3794, 0.1691, 0.9574], ["O", "4e", 0.384, 0.607, 0.728]], "relaxed_in": "r²SCAN", "starting_structure": "a calculated one from the Materials Project"}, "ground_state": {"method": "r²SCAN", "program": "dft", "energy_above_hull_meV_per_atom": 0, "magnetic_order": "none"}, "notes_on_the_results": {"notes": ["The second strongest line, at 861 cm⁻¹, is 99% as strong as the strongest, so a small error could make them change places.", "The Born charges, as means over directions and each element's atoms, are 2.42 for Ca, 4.70 for Hf, 3.12 for Si and −2.02 for O. A line's dipole needn't follow from the mean Born charges, since their principal values run from −3.22 to −1.25 for O."]}, "run_times": {"this_property": ["r²SCAN DFPT Γ-point phonons, permittivity and Born charges with their ground state (60 atoms, 12 k-points, further k-points of its own for the field's response): 7.9 min on 16 vCPUs (Intel Xeon)."]}}